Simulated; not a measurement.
{"formula": "MgCd3Te4", "space_group": "Amm2", "property": "point defect", "of": {"defect": "interstitial Te"}, "method": {"name": "r²SCAN+rVV10 supercell at one k-point, searched from several starting structures in PBEsol, corrected for its size, and set against HSE06's band edges", "program": "VASP 6.6.1, with our DFT code for the band edges and the permittivity, and pydefect 0.10.1 for the correction", "known_error": "This sort of defect wasn't checked systematically, but donors' levels deeper than 0.1 eV were 0.4 eV from measured ones on average, and anion vacancies' 0.6 eV; formation energies were 0.5 eV off for Schottky and Frenkel pairs, nearly all in halides, and a like calculation of neutral oxygen vacancies was 0.8 eV off."}, "notes": ["Charges from +2 to −2 were calculated, in a supercell of 48 atoms whose images lie 12.2 Å apart. There, at one mean-value k-point, away from Γ, VASP relaxed 16 defect structures with PBEsol, and then, with r²SCAN+rVV10, the best at each charge that the defect held. A relaxation stops, often at its first step in the second functional, once it is predicted to gain under 4 meV more in the first or 8 meV in the second, and that gain is counted. One that runs out of steps may have up to 50 meV left. The size correction (after Kumagai and Oba) uses a static permittivity of 9.5.", "Each charge's spin was chosen in PBEsol, at a k-point that splits degenerate levels, so a higher one may be the true one. Only its likeliest places were calculated, so a lower one may have been missed. Only the nearest neighbours are listed, so longer bonds may be left out.", "The remaining notes are on the crystal's structure and ground state.", "The gap in r²SCAN+rVV10 is typically 20 to 30% too narrow, by our tests.", "With spin–orbit coupling a gap in r²SCAN+rVV10 is usually too narrow, so it needn't be nearer the real one than the gap without."], "caution": "Some of these results are doubtful; see the notes after them.", "values": {"stable_charges": null, "transition_levels": null, "formation_energy_with_fermi_level_at_valence_band_top_eV": null, "formation_energy_with_fermi_level_in_mid_gap_eV": null}, "structure": {"cell": {"a": 4.596, "b": 9.184, "c": 12.992}, "sites": [["Mg", "2a", 0, 0, 0], ["Cd", "2a", 0, 0, 0.498], ["Cd", "4e", 0.5, 0.2488, 0.249], ["Te", "2b", 0.5, 0, 0.1212], ["Te", "2b", 0.5, 0, 0.6239], ["Te", "4d", 0, 0.247, 0.8752]], "relaxed_in": "r²SCAN+rVV10", "starting_structure": "a calculated one, made by putting other elements into a structure from the Materials Project or the Crystallography Open Database and relaxing it with the learned potential PET-OMat"}, "ground_state": {"method": "r²SCAN+rVV10", "program": "our DFT code", "energy_above_hull_meV_per_atom": 2, "magnetic_order": "none"}, "notes_on_the_results": {"notes": ["The band edges are HSE06's, by our DFT code, 1.9 eV apart. Aligned by the mean electrostatic potential, HSE06's valence-band top lies 0.23 eV below r²SCAN+rVV10's, and its conduction-band bottom 0.16 eV above r²SCAN+rVV10's, whose gap is 1.52 eV with the supercell's settings. These values leave out spin–orbit coupling, which narrows the ground state's gap by 0.25 eV. Unless it is said below, a deep level stays put while those edges move, so its depth changes by that edge's shift.", "The defect's levels aren't settled, since at a charge of −2 the whole cell rearranged. Started from the same rearrangement, the perfect supercell gains nothing that matters in PBEsol, so the rearrangement is the defect's own, and reaches too far for this cell.", "The study goes on without counting those runs of the defect, so none of the numbers below is settled. As the Fermi level rises through the gap, the defect's charge goes from +2 to +1, then 0. (+2/+1) lies 0.09 eV above the valence-band top and 1.83 eV below the conduction-band bottom. (+1/0) lies 0.22 eV above the valence-band top and 1.69 eV below the conduction-band bottom.", "At a charge of 0, it has 2 Mg at 2.66 to 2.88 Å and 1 Te at 2.78 Å, and one Te atom has moved 1.3 Å away from it. At a charge of +1, with one unpaired electron and 64% of the atoms' spin on two Te, it has 1 Te at 2.74 Å, 2 Mg at 2.76 to 3.14 Å and 1 Cd at 3.16 Å, and one Te atom has moved 1.3 Å away from it. At a charge of +2, it has 3 Te at 2.87 to 2.95 Å and 3 Cd at 3.06 to 3.12 Å.", "Formation energy, not settled: 1.72 eV with the Fermi level in mid-gap (1.41 eV at the valence-band top and 1.72 eV at the conduction-band bottom), under the conditions of growth that favour the defect most, with a chemical potential, counted from the element at 0 K, of −0.09 eV for Te, in equilibrium with solid CdTe from the Materials Project and solid MgTe₂ from the Materials Project. Under the conditions that favour it least, it costs 0.95 eV more. These energies put the crystal 2 meV per atom above its competing phases of other formulas, which is within the functional's error, so it is taken as level with them, which narrows the chemical potentials' range or fixes them.", "At a charge of +1 the defect can capture an electron from the conduction-band bottom, which frees 1.69 eV. Its luminescence isn't settled, since its levels aren't, so these numbers are only for information. The atoms then move, by 5.6 amu^½ Å in mass-weighted distance, and give 0.23 eV to phonons, so the emission peaks at 1.46 eV. Of that relaxation, 0.07 eV is the correction for the cell's size, mostly for the ions' polarisation beyond it. The motion and its forces are only those within the cell. By the forces that set off that motion, the phonons' mean energy is 19 meV, and so the Huang–Rhys factor is 12. That makes the band 0.16 eV wide at half its height in the cold, and 0.26 eV at 300 K. The two states' parabolas cross 2.3 eV up, which is the classical barrier to capture without light. Any error in HSE06's gap passes into these energies.", "At a charge of −2 at least one starting structure didn't settle, or rearranged the whole cell, and is left out. That near the valence-band top, and at so high a charge, (+2/+1) may not lie in the gap at all, given the error of the correction for the cell's size.", "These further numbers aren't settled. Another state at a charge of −2 isn't counted, since the whole cell rearranged. If it is counted, then by r²SCAN+rVV10's own states, at +2, +1, 0, −1 and −2, the uncounted state at a charge of −2 misses being stable by 0.22 eV."]}, "run_times": {"this_property": ["Our DFT code, r²SCAN single point, 2 runs (8 atoms): 6 s (32 k-points) and 13 s (128 k-points) on 4 vCPUs (AMD EPYC).", "Our DFT code, r²SCAN single point with band energies, 3 runs (8 atoms): from 6 s (32 k-points, bands at 10 k-points) to 23 s (32 k-points, bands at 63 k-points) on 4 vCPUs, summing to 42 s.", "Our DFT code, HSE06 single point with band energies (8 atoms, 45 k-points, bands at 1 k-point): 48 s on 16 vCPUs (AMD EPYC).", "Our DFT code, r²SCAN DFPT Γ-point phonons, permittivity and Born charges with their ground state (8 atoms, 54 k-points, 250-point k-mesh for the density and further k-points of its own for the field's response): 3.9 min on 4 vCPUs (AMD EPYC 9R45).", "pydefect, finite-size charge corrections, 17 runs: 2 s each on 4 vCPUs, summing to 34 s.", "Its runs, timed or not, include those on the perfect crystal, and any on an element, but not those behind its hull of competing phases."]}}